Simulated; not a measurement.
{"title": "SiHSiH₃(g) + H* → SiH₂(SiH₃)*, at a surface Si atom that is rebonded to a step on H-covered Si(001)-2×1 with rebonded SB steps", "sort": "insertion in a surface bond", "process": "epitaxy on Si from the vapour, or its doping, pretreatment or contamination", "equation": "SiHSiH₃(g) + H* → SiH₂(SiH₃)*", "surface": "H-covered Si(001)-2×1 with rebonded SB steps: a strip of the top layer, three dimers long, that repeats every eight surface spacings. The steps cross its dimer rows, and the lower terrace's first atoms are bonded to their edges. Each dangling bond bears H. The site is a surface Si atom that is rebonded to a step. In the equation, * marks a group on the surface.", "molecules": ["silylsilylene"], "series": [{"series": "insertion in a surface bond, as the face changes (reaction: SiHSiH₃(g) + H* → SiH₂(SiH₃)*; crystal: Si; cover of the other sites: H)", "what_changes": "the face", "here": "(001)-2×1 with rebonded SB steps, at a surface Si atom that is rebonded to a step"}, {"series": "insertion in a surface bond, as the reaction changes (crystal: Si; face: (001)-2×1 with rebonded SB steps; cover of the other sites: H; at a surface Si atom that is rebonded to a step)", "what_changes": "the reaction", "here": "SiHSiH₃(g) + H* → SiH₂(SiH₃)*"}], "method": {"slab": "The slab has 7 atomic layers, and was built at the bulk's r²SCAN+rVV10 lattice constants. Its lowest two layers are held, as is the underside's ending of H. The top's reconstruction and cover were chosen, and weren't tested against others. For this record DFT relaxed all but the 128 held atoms of the slab's 296 (Si₂₀₄H₉₂), in a periodic cell of 15.37 by 30.75 Å at 90° (4.73 nm²) that is 27.5 Å high.", "dft": "Plane-wave PAW DFT in our DFT code, with a cutoff of 510 eV (around which the plane waves fade out), the single k-point (0.25, 0.25), Gaussian smearing of 0.02 eV and a dipole correction. Each gas is one molecule in a box, at the same cutoff. Structures were converged on r²SCAN+rVV10's own forces, to 0.03 eV/Å unless a doubt says otherwise, by our optimiser, in which a learned potential only chooses the next point. Each energy is then a single point with a search for lower electronic states, magnetic ones included. The values in HSE06-D3(BJ), rev-vdW-DF2, RPBE and ωB97M-V are such single points on r²SCAN+rVV10's structures, and not those methods' own minima or saddles. RPBE has no dispersion term, so can put a state that dispersion binds, as it does a large adsorbed molecule, far too high.", "search": "Paths were searched with the potential PET-MAD (PET-MAD-S 1.6, learned from r²SCAN without spin), with D3(BJ) added. From 1 choice of reacting atoms it relaxed 144 poses with the bonds half made, tried to climb from 22 of them to saddles, and drove the bonds from 10 other starts, and found 9 paths, repeats included. One of the lowest paths was then tried in DFT. A lower path, or another reaction altogether, may exist. Any barrier between the gas and the path's start wasn't searched for in DFT.", "clusters": "A value “on a cluster” is the slab's in ωB97M-V, plus the named method's less ωB97M-V's on H14Si6, which is cut from each structure around the reacting atoms, with H on its 9 cut bonds. A gas is its own cluster. Those runs are our DFT code's, all-electron and scalar-relativistic, with the functionals in x2c-TZVPPall with added diffuse functions, and with no counterpoise correction. CCSD(T) is on restricted Hartree–Fock orbitals, with a frozen core and frozen natural orbitals, in x2c-TZVPPall, and MP2 adds the step to x2c-QZVPPall with diffuse functions, without extrapolating. Whatever the cluster leaves out, such as most of a molecule's binding by dispersion, stays the hybrid's. As a test of the cut, the change from r²SCAN+rVV10 to ωB97M-V in the reaction energy differs by 0.09 eV between cluster and slab, or 3% of that value.", "zero_point_terms": "They are harmonic, from the vibrations of 11 atoms at and around the reacting bonds, with all the others held. Each is for r²SCAN+rVV10's own states, and needn't suit a method whose value is between others."}, "known_errors": ["This sort of step hasn't been checked against measurements. Where 17 of our saddles' energies from the gas were set against experiments, mostly for small molecules on silicon and metals, r²SCAN+rVV10 was off by 0.38 eV on average (70% of their mean size), and too low in 16. On the same structures the error was 0.30 eV (55%) in rev-vdW-DF2, 0.28 eV (51%) in RPBE.", "In 94 random steps of this kind, a second search with two to four times the tries found a path more than 0.1 eV lower, or one with no barrier, in 6, where barriers averaged 1.0 eV. Six slower ones hadn't ended, and neither search can find a mechanism that wasn't among its routes.", "On our structures, mostly of non-metals, VASP's single points repeated 133 of r²SCAN+rVV10's barriers to 0.008 eV on average (1% of their mean size), and 159 reaction energies to 0.012 eV (1%). A finer k-mesh moved such values by under 0.01 eV on average (under 1%), and by 0.17 eV at most.", "Energies are electronic ones, extrapolated to no smearing, with no zero-point, thermal or entropy terms and no spin–orbit coupling. They hold for this slab and coverage, and the slab's size wasn't varied for this case."], "doubts": ["Some of these results are doubtful; see the notes after them."], "reacting_bonds": {"site_and_mechanism": "the Si atom enters the Si–H bond", "bonds_to_form": ["Si297–Si23", "Si297–H295"], "bonds_to_break": ["Si23–H295"]}, "outcome": "No barrier was found along this path. DFT followed it downhill to the reacted state. It starts 0.23 eV below the reactants apart, with the gas's nearest atom 2.9 Å from one of the surface's.", "values": [{"quantity": "barrier from the path's start to its end", "definition": "No saddle was found, in r²SCAN+rVV10. The other methods didn't test that.", "eV": {"r²SCAN+rVV10": 0.0}}, {"quantity": "reaction energy", "definition": "The energy of the path's end less that of the reactants apart. It's negative where the step releases energy. The product is the minimum in which this path ends, and may not be the lowest.", "eV": {"r²SCAN+rVV10": -3.04, "CCSD(T) on a cluster": -2.9, "HSE06-D3(BJ)": -3.19, "rev-vdW-DF2": -2.84, "RPBE": -2.33, "ωB97M-V": -2.83}, "agreement": "The slab's 4 methods with dispersion agree on the sign, and span 0.36 eV, or 12% of r²SCAN+rVV10's value. RPBE, without dispersion, has the same sign as r²SCAN+rVV10.", "zero_point_term_to_add_eV": {"r²SCAN+rVV10": 0.11}}], "states": {"about": "All of these are r²SCAN+rVV10's, unless a key names another method. An atom's number is its place in the cell, and a bonded neighbour is any atom within about 1.3 times the sum of the covalent radii, which at a saddle can be a mere contact. Energies count from the surface before the step, with any arriving gas far away. Stiff vibrations are the harmonic ones above 1300 cm⁻¹, of the atoms around the reacting bonds alone. Bader's charges are left out where their basins were doubtful, and on a slab with covalent bonds between like atoms, where their signs can mislead. Löwdin's are on another scale, and are too positive by the electrons that their orbitals miss, as their mean shows. A slab's gap and edges are those of the whole thin slab at its k-points, surface states and underside included, so they aren't the material's own. Those points omit Γ, so they can overstate even the slab's gap, and serve only to compare states. Where a molecule has no bound empty level, its LUMO is a state of its box. The dipole is the whole cell's, and is positive where its positive end is on top.", "in_order": [{"state": "the surface before the step", "is": "a minimum", "lengths_Å": {"Si23–H295": 1.49}, "stiff_vibrations_per_cm": [2156], "bonded_neighbours_Å": {"Si23": "H295 1.49, Si55 2.38, Si54 2.40, Si27 2.50", "H295": "Si23 1.49"}, "loewdin_charges_e": {"Si23": 0.17, "H295": -0.04, "mean of all atoms": 0.04}, "gap_eV": {"r²SCAN+rVV10": 1.42, "HSE06-D3(BJ)": 1.85}, "band_edges_from_the_vacuum_eV": {"r²SCAN+rVV10": {"highest_filled": -5.29, "lowest_empty": -3.87}, "HSE06-D3(BJ)": {"highest_filled": -5.52, "lowest_empty": -3.67}}, "dipole_e_Å": 0.47}, {"state": "the arriving gas", "is": "a molecule of Si₂H₄", "stiff_vibrations_per_cm": [2036, 2134, 2197, 2212], "bonded_neighbours_Å": {"Si297": "H302 1.52, Si298 2.36"}, "loewdin_charges_e": {"Si297": 0.19, "mean of all atoms": 0.05}, "homo_lumo_gap_eV": {"r²SCAN+rVV10": 2.18, "HSE06-D3(BJ)": 2.6}}, {"state": "the path's start", "is": "no minimum, but the point from which DFT's free relaxation began, as the potential's search placed it", "energy_eV": -0.23, "lengths_Å": {"Si297–Si23": 4.16, "Si297–H295": 2.93, "Si23–H295": 1.51}}, {"state": "the path's end", "is": "a minimum", "energy_eV": -3.04, "lengths_Å": {"Si297–Si23": 2.34, "Si297–H295": 1.49, "Si23–H295": 3.16}, "stiff_vibrations_per_cm": [2180, 2187, 2191, 2206, 2212], "bonded_neighbours_Å": {"Si23": "Si297 2.34, Si55 2.39, Si54 2.40, Si27 2.51", "H295": "Si297 1.49", "Si297": "H302 1.49, H295 1.49, Si23 2.34, Si298 2.34"}, "loewdin_charges_e": {"Si23": 0.03, "H295": -0.06, "Si297": 0.25, "mean of all atoms": 0.04}, "gap_eV": {"r²SCAN+rVV10": 1.42, "HSE06-D3(BJ)": 1.85}, "dipole_e_Å": 0.48}]}, "structures": {"about": "Positions in Å of the reacting groups and the atoms that hold them, with the vacuum along +z. The slab is periodic in its plane, so two bonded atoms may be printed a cell apart. The minima and saddles are r²SCAN+rVV10's.", "the path's start": "Si23 7.71 10.65 13.76; Si27 7.75 13.14 13.58; Si54 5.77 9.88 12.58; Si55 9.61 9.85 12.54; H295 7.74 10.18 15.19; Si297 8.73 11.19 17.75; Si298 7.56 10.12 19.52; H299 6.38 10.84 20.08; H300 7.19 8.69 19.33; H301 8.63 10.17 20.57; H302 9.51 9.90 17.57", "the path's end": "Si23 7.71 10.62 13.74; Si27 7.75 13.13 13.56; Si54 5.77 9.89 12.55; Si55 9.61 9.85 12.53; H295 6.75 8.59 15.97; Si297 7.52 9.87 15.95; Si298 6.42 11.56 17.14; H299 5.41 12.22 16.26; H300 5.73 11.07 18.36; H301 7.42 12.59 17.53; H302 8.85 9.63 16.57"}, "notes_on_the_results": {"doubts": ["The single point of the arriving gas has a force of 0.20 eV/Å, where the run that made its structure had 0.01."]}, "run_times": ["relaxations with the learned potential PET-MAD and D3(BJ) (296 atoms): 41 s on 8 vCPUs (AMD EPYC).", "search for the step's paths with the learned potential PET-MAD and D3(BJ) (302 atoms): 13,834 s on 16 vCPUs (AMD EPYC).", "r²SCAN+rVV10 relaxation in our DFT code, with the learned potential PET-MAD choosing the steps, 2 runs (296 to 302 atoms): 240 to 726 s each on 16 vCPUs (AMD EPYC).", "a run of our DFT code that needed more memory, 6 runs (296 to 302 atoms): 124 to 275 s each on 16 vCPUs (AMD EPYC).", "r²SCAN+rVV10 single point in our DFT code, with a search for lower electronic states, 4 runs (296 to 302 atoms): 185 to 1,279 s each on 32 vCPUs (AMD EPYC, Intel Xeon).", "r²SCAN+rVV10 relaxation of a molecule in our DFT code, with the learned potential PET-MAD choosing the steps (6 atoms): 49 s on 8 vCPUs (AMD EPYC).", "r²SCAN+rVV10 single point of a molecule in our DFT code, with a search for lower electronic states (6 atoms): 43 s on 8 vCPUs (AMD EPYC).", "r²SCAN+rVV10 search for saddles and their ends in our DFT code, with the learned potential PET-MAD choosing the steps (302 atoms): 1,552 s on 16 vCPUs (AMD EPYC).", "rev-vdW-DF2 single point of a molecule in our DFT code, with a search for lower electronic states (6 atoms): 20 s on 8 vCPUs (AMD EPYC).", "RPBE single point of a molecule in our DFT code, with a search for lower electronic states (6 atoms): 13 s on 8 vCPUs (AMD EPYC).", "HSE06-D3(BJ) single point of a molecule in our DFT code, with a search for lower electronic states (6 atoms): 22 s on 8 vCPUs (AMD EPYC).", "ωB97M-V single point of a molecule in our DFT code, with a search for lower electronic states (6 atoms): 44 s on 8 vCPUs (AMD EPYC).", "rev-vdW-DF2 single point in our DFT code, with a search for lower electronic states, 2 runs (296 to 302 atoms): 127 to 146 s each on 32 vCPUs (AMD EPYC).", "RPBE single point in our DFT code, with a search for lower electronic states, 2 runs (296 to 302 atoms): 172 to 388 s each on 16 vCPUs (AMD EPYC).", "HSE06-D3(BJ) single point in our DFT code, with a search for lower electronic states, 2 runs (296 to 302 atoms): 45 to 48 s each on one H200.", "ωB97M-V single point in our DFT code, with a search for lower electronic states, 2 runs (296 to 302 atoms): 265 to 269 s each on one H200.", "r²SCAN+rVV10 force constants by finite differences in our DFT code, 2 runs (296 to 302 atoms): 1,034 to 3,352 s each on 16 vCPUs (AMD EPYC).", "r²SCAN+rVV10 force constants by finite differences in our DFT code (6 atoms): 69 s on 8 vCPUs (AMD EPYC).", "single points of a molecule or a capped cluster in HSE06-D3(BJ), ωB97M-V, r²SCAN+rVV10, in a triple-zeta basis, in our DFT code, 3 runs (6 to 20 atoms): 4 to 20 s each on 8 vCPUs (AMD EPYC).", "CCSD(T) of a molecule or a capped cluster in a triple-zeta basis, with MP2 in a quadruple-zeta one, in our DFT code, 2 runs (6 to 14 atoms): 6 to 48 s each on 8 vCPUs (AMD EPYC).", "CCSD(T) of a molecule or a capped cluster in a triple-zeta basis, with MP2 in a quadruple-zeta one, in our DFT code (20 atoms): 71 s on 16 vCPUs (AMD EPYC)."]}